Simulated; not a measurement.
{"formula": "BaInGa2Ge", "space_group": "Imm2", "property": "optical response and colour of a metal", "method": {"name": "r²SCAN", "program": "dft", "known_error": "In our tests on 21 metals, its reflectance near 633 nm missed the measured one by 4 percentage points in the median, but by 19 to 28 in copper, TiN and AuAl₂, and in an earlier test by 38 in VN."}, "notes": ["The spectrum is that of independent particles, without local fields or spin–orbit coupling. The free electrons' damping isn't calculated, but taken as 0.1 eV. The transitions between bands are smeared by 0.1 eV, and their lifetimes, which would smooth peaks and dips, are left out.", "A reflectance is a flat surface's at normal incidence, and the colour is that of its mirror reflection in daylight. They and ε are means over polarisations. The film is free-standing and has that mean ε, and the sunlight is AM1.5G. The sphere is far smaller than the wavelength, and a value for a range is a mean over photon energy.", "The lowest plasmon is taken as the first energy at which ε₁ rises through zero with an ε₂ under 2, or under 5 if that zero is sharp. The strongest peak of energy loss can lie far higher. Over 8 eV ε₁ often grazes zero, so the plasmon can be many eV wide, and another zero could have counted. Its energy hasn't been tested against measurement."], "values": {"unscreened_plasma_energy_of_free_electrons_eV": 4.45, "least_unscreened_plasma_energy_over_polarisations_eV": 1.98, "polarisation_of_plasmon_and_onset": "along b", "lowest_plasmon_eV": 11.81, "interband_onset_eV": null, "reflectance_percent": {"450 nm": 62, "550 nm": 59, "633 nm": 59, "650 nm": 58}, "permittivity_at_633_nm": {"ε1": 1.9, "ε2": 28}, "interband_ε2": {"0.5 eV": 39, "0.75 eV": 44, "1 eV": 28, "1.25 eV": 25, "1.5 eV": 26, "2 eV": 28, "3 eV": 17, "5 eV": 5.5}, "colour_CIELAB": {"L*": 81, "a*": 1, "b*": -3, "C*": 3}, "sunlight_absorbed_by_an_opaque_piece_percent": 39, "daylight_through_a_10_nm_film_percent": 16, "width_of_hyperbolic_range_eV": 0.0, "absorption_of_a_small_sphere_in_water_um2_per_um3": {"400 to 700 nm": 11, "700 to 1350 nm": 4.2}, "mean_interband_ε2_from_800_to_2500_nm": 33}, "structure": {"cell": {"a": 4.752, "b": 4.917, "c": 10.558}, "sites": [["Ba", "2a", 0, 0, 0], ["In", "2b", 0, 0.5, 0.2482], ["Ga", "2a", 0, 0, 0.3683], ["Ga", "2b", 0, 0.5, 0.7426], ["Ge", "2a", 0, 0, 0.6111]], "relaxed_in": "r²SCAN", "starting_structure": "a calculated one from the Alexandria database"}, "ground_state": {"method": "r²SCAN", "program": "dft", "energy_above_hull_meV_per_atom": 71, "magnetic_order": "none"}, "notes_on_the_results": {"notes": ["The free electrons' plasma energy is 4.45 eV (4.8 along a, 5.7 along b and 2.0 along c). The plasmon is given for light polarised along b, where the crystal conducts best. With the transitions between bands, the lowest plasmon lies at 11.81 eV, where that polarisation's ε₁ rises through zero and ε₂, with the free electrons' part, is 0.31.", "Up to 8 eV, the mean ε₂ of the transitions between bands has a local peak of 49 at 0.6 eV. For light polarised along b, the ε₂ of the transitions between bands is already over 1 at 0.3 eV, the lowest energy that is looked at, so no onset is given. A clear window, in which it stays under 1 just above the plasmon, is looked for only where the plasmon lies under 5 eV.", "At 633 nm, by axis, ε is −0.36 + 26i along a, −3.9 + 26i along b and 9.9 + 33i along c. Depending on the polarisation, it reflects 58% along a, 60% along b and 58% along c, a contrast of 3 points by the unrounded values.", "The absorption of a small sphere of it in water has no strong, clear peak between 0.5 and 5 eV, but rises to 84 μm² per μm³ by 5 eV. The sphere's plasmon needs ε₁ near −3.5 and a small ε₂.", "From 0.3 eV, the lowest energy that is looked at, to 2.37 eV, ε₁ is negative for one polarisation and positive for another. But to count as hyperbolic it has to be larger in size than ε₂ in both, and no such range is 0.05 eV wide. Within that stretch it comes nearest at 0.88 eV, where ε is −17 + 47i along a, −39 + 43i along b and 22 + 18i along c."]}, "run_times": {"this_property": ["r²SCAN single point with independent-particle optics (5 atoms, 480 k-points, 240-point k-mesh for the optics, 73 bands, k·p interpolation between the k-points): 70 s on 4 vCPUs (AMD EPYC)."]}}